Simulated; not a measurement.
{"formula": "InSbO4", "space_group": "P2_1/c", "property": "point defect", "of": {"defect": "Si on Sb's site"}, "method": {"name": "HSE06 supercell at one k-point, with the atoms held where r²SCAN left them after a search in PBEsol, and corrected for its size", "program": "VASP 6.6.1, with our DFT code for the band gap and the permittivities, and pydefect 0.10.1 for the correction", "known_error": "Only two deep acceptors' levels were checked, which were 0.06 and 0.13 eV deeper than measured; it binds localised holes less deeply than our study in r²SCAN, by up to 2 eV in the widest gaps."}, "notes": ["Charges from +3 to −1 were calculated, in a supercell of 72 atoms whose images lie 9.6 Å apart. There, at one mean-value k-point, away from Γ, VASP relaxed 14 defect structures with PBEsol, and then, with r²SCAN, the best at each charge that the defect held. A relaxation stops, often at its first step in the second functional, once it is predicted to gain under 4 meV more in the first or 8 meV in the second, and that gain is counted. One that runs out of steps may have up to 50 meV left. The size correction (after Kumagai and Oba) uses a static permittivity of 9.8 to 13.0 by axis.", "This Si has no valence electron left to give once the defect's charge is −1, so at +1 the further holes are on the host's atoms. Only the nearest neighbours are listed, so longer bonds may be left out.", "The remaining notes are on the crystal's structure and ground state.", "The gap of an oxide of Zn, Cd, In or tetravalent Sn in r²SCAN is often half the real one."], "caution": "Some of these results are doubtful; see the notes after them.", "values": {"host_band_gap_eV": 2.74, "stable_charges": [2, 1, 0, -1], "transition_levels": [{"charges": "+2/+1", "above_valence_band_eV": 0.0, "below_conduction_band_eV": 2.74}, {"charges": "+1/0", "above_valence_band_eV": 0.97, "below_conduction_band_eV": 1.77}, {"charges": "0/-1", "above_valence_band_eV": 1.06, "below_conduction_band_eV": 1.68}]}, "structure": {"cell": {"a": 5.754, "b": 4.802, "c": 5.691, "beta": 111.22}, "sites": [["In", "2a", 0, 0, 0], ["Sb", "2d", 0.5, 0, 0.5], ["O", "4e", 0.1712, 0.1714, 0.3686], ["O", "4e", 0.3631, 0.7141, 0.6737]], "relaxed_in": "r²SCAN", "starting_structure": "a calculated one from the Alexandria database"}, "ground_state": {"method": "r²SCAN", "program": "our DFT code", "energy_above_hull_meV_per_atom": 0, "magnetic_order": "none"}, "notes_on_the_results": {"notes": ["VASP then ran HSE06 on five of the defect's structures and on the perfect cell, with the atoms held. Those are the states that were stable in r²SCAN or might become so, and the hybrid hasn't tested any other charge. The valence-band top is the perfect cell's highest level, moved by r²SCAN's step from its k-point to the true top, and the gap of 2.7 eV is HSE06's by our DFT code. These values leave out spin–orbit coupling, which hardly changes the ground state's gap.", "As the Fermi level rises through the gap, the defect's charge goes from +2 to +1, then 0, then −1. (+2/+1) lies 0.00 eV above the valence-band top and 2.74 eV below the conduction-band bottom. (+1/0) lies 0.97 eV above the valence-band top and 1.77 eV below the conduction-band bottom. (0/−1) lies 1.06 eV above the valence-band top and 1.68 eV below the conduction-band bottom.", "Counting from the valence-band top, the study from r²SCAN's energies, in the same gap, has (+2/0) unsettled at 0.50 eV; (0/−1) at 1.32 eV. That study's energy at a charge of 0 isn't plain r²SCAN's, whose self-interaction tends to spread a carrier. The trapped hole's energy is taken from its orbital, as calculated in the same structure without that carrier.", "At a charge of −1, it has 6 O at 1.75 to 1.90 Å, where Sb had 6 O at 1.95 to 2.02 Å. At a charge of 0, with one unpaired electron and 71% of the atoms' spin on one O, it has 6 O at 1.71 to 1.89 Å, where Sb had 6 O at 1.95 to 2.02 Å. At a charge of +1, it has 6 O at 1.68 to 1.90 Å, where Sb had 6 O at 1.95 to 2.02 Å, and lies 0.3 Å off the site, and one O atom has moved 0.9 Å off its site, and two O have formed a bond of 1.54 Å. At a charge of +2, with one unpaired electron and 71% of the atoms' spin on three O, it has 6 O at 1.67 to 1.89 Å, where Sb had 6 O at 1.95 to 2.02 Å, and lies 0.3 Å off the site, and one O atom has moved 0.9 Å off its site, and two O have formed a bond of 1.51 Å.", "At a charge of +2, HSE06 leaves a force of 1.9 eV/Å, net of any in the perfect cell, on an atom, so that state might gain up to some tenths of an eV by relaxing. With self-interaction taken out, the study in r²SCAN traps a hole 1.32 eV from the valence-band top, at a charge of 0. Methods can differ by half an eV or more on such a carrier, even on one structure.", "That near the valence-band top, and at so high a charge, (+2/+1) may not lie in the gap at all, given the error of the correction for the cell's size.", "The charge 0 is stable by only 0.05 eV, which is within this method's error, so it may not be stable at all. HSE06 often makes so wide a gap too narrow, by a few tenths of an eV or, in the widest, by over 2 eV, so levels may lie further from one edge or both than is given, and one just inside the true gap may be missed."]}, "run_times": {"this_property": ["Our DFT code, r²SCAN single point (12 atoms, 64 k-points): 11 s on 4 vCPUs (AMD EPYC).", "Our DFT code, HSE06 single point (12 atoms, 64 k-points): 28 s on 16 vCPUs (AMD EPYC).", "Our DFT code, r²SCAN single point with band energies (12 atoms, 126 k-points, bands at 4 k-points): 13 s on 4 vCPUs (AMD EPYC).", "Our DFT code, r²SCAN DFPT Γ-point phonons, permittivity and Born charges with their ground state (12 atoms, 96 k-points, further k-points of its own for the field's response): 83 s on 16 vCPUs (AMD EPYC).", "pydefect, finite-size charge corrections, 23 runs: 1 to 6 s each on 4 vCPUs, summing to 58 s.", "Its runs, timed or not, include those on the perfect crystal, and the semilocal search for the defect's structures."]}}